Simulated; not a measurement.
{"formula": "SrY2Mg3", "space_group": "P4/mmm", "property": "optical response and colour of a metal", "method": {"name": "r²SCAN", "program": "dft", "known_error": "In our tests on 21 metals, its reflectance near 633 nm missed the measured one by 4 percentage points in the median, but by 19 to 28 in copper, TiN and AuAl₂, and in an earlier test by 38 in VN."}, "notes": ["The spectrum is that of independent particles, without local fields or spin–orbit coupling. The free electrons' damping isn't calculated, but taken as 0.1 eV. The transitions between bands are smeared by 0.1 eV, and their lifetimes, which would smooth peaks and dips, are left out.", "A reflectance is a flat surface's at normal incidence, and the colour is that of its mirror reflection in daylight. They and ε are means over polarisations. The film is free-standing and has that mean ε, and the sunlight is AM1.5G. The sphere is far smaller than the wavelength, and a value for a range is a mean over photon energy. The dip is the lowest clear local minimum from 390 to 750 nm, and its place is only rough.", "The lowest plasmon is taken as the first energy at which ε₁ rises through zero with an ε₂ under 2, or under 5 if that zero is sharp. The strongest peak of energy loss can lie far higher. Over 8 eV ε₁ often grazes zero, so the plasmon can be many eV wide, and another zero could have counted. Its energy hasn't been tested against measurement."], "values": {"unscreened_plasma_energy_of_free_electrons_eV": 3.16, "least_unscreened_plasma_energy_over_polarisations_eV": 2.42, "polarisation_of_plasmon_and_onset": "across c", "lowest_plasmon_eV": 10.45, "interband_onset_eV": null, "reflectance_percent": {"450 nm": 50, "550 nm": 51, "633 nm": 52, "650 nm": 53}, "permittivity_at_633_nm": {"ε1": -3.4, "ε2": 13}, "dip_in_reflectance": {"wavelength_nm": 440, "reflectance_percent": 50}, "interband_ε2": {"0.5 eV": 68, "0.75 eV": 32, "1 eV": 20, "1.25 eV": 19, "1.5 eV": 17, "2 eV": 13, "3 eV": 9.1, "5 eV": 4.4}, "plasmonic_quality_−ε1/ε2_at_633_nm": 0.26, "colour_CIELAB": {"L*": 77, "a*": 0, "b*": 1, "C*": 1}, "sunlight_absorbed_by_an_opaque_piece_percent": 42, "daylight_through_a_10_nm_film_percent": 34, "width_of_hyperbolic_range_eV": 0.0, "absorption_of_a_small_sphere_in_water_um2_per_um3": {"400 to 700 nm": 25, "700 to 1350 nm": 7.9}, "mean_interband_ε2_from_800_to_2500_nm": 28}, "structure": {"cell": {"a": 3.918, "c": 11.916}, "sites": [["Sr", "1a", 0, 0, 0], ["Y", "2g", 0, 0, 0.3464], ["Mg", "1d", 0.5, 0.5, 0.5], ["Mg", "2h", 0.5, 0.5, 0.1953]], "relaxed_in": "r²SCAN", "starting_structure": "a calculated one from the Alexandria database"}, "ground_state": {"method": "r²SCAN", "program": "dft", "energy_above_hull_meV_per_atom": 25, "magnetic_order": "none"}, "notes_on_the_results": {"notes": ["The free electrons' plasma energy is 3.16 eV (3.5 across c and 2.4 along c). The plasmon is given for light polarised across c, where the crystal conducts best. With the transitions between bands, the lowest plasmon lies at 10.45 eV, where that polarisation's ε₁ rises through zero and ε₂, with the free electrons' part, is 0.22.", "Up to 8 eV, the mean ε₂ of the transitions between bands has a local peak of 4.5 at 5.0 eV. For light polarised across c, the ε₂ of the transitions between bands is already over 1 at 0.3 eV, the lowest energy that is looked at, so no onset is given. A clear window, in which it stays under 1 just above the plasmon, is looked for only where the plasmon lies under 5 eV.", "At 633 nm, depending on the polarisation, it reflects 54% across c and 49% along c, a contrast of 5 points.", "Between 0.5 and 5 eV, a small sphere of it in water absorbs with its most prominent peak at 4.08 eV, where its cross-section for each volume is 111 μm² per μm³ and ε is −3.3 + 3.6i for the polarisation that absorbs most. The sphere's plasmon needs ε₁ near −3.5 and a small ε₂.", "From 0.40 eV to 0.50 eV, ε₁ is negative for one polarisation and positive for another. But to count as hyperbolic it has to be larger in size than ε₂ in both, and no such range is 0.05 eV wide. Within that stretch it comes nearest at 0.44 eV, where ε is −64 + 79i across c and 7.3 + 95i along c."]}, "run_times": {"this_property": ["r²SCAN single point with independent-particle optics (6 atoms, 324 k-points, 162-point k-mesh for the optics, 99 bands, k·p interpolation between the k-points): 35 s on 4 vCPUs (AMD EPYC)."]}}